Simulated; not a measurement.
{"formula": "Gd(NO3)(OH)2", "space_group": "P2_1", "property": "the gap in a hybrid made for molecules, with unscreened exchange at long range", "method": {"name": "a long-range corrected hybrid, starting from the crystal as relaxed in r²SCAN+rVV10", "program": "dft", "settings": {"hybrid": "CAM-B3LYP"}, "run_in": "CAM-B3LYP", "as_run": ["The DFT code calculated the crystal as relaxed in r²SCAN+rVV10, with no atom moved and in its magnetic order, in CAM-B3LYP, which has 19% exact exchange at short range and 65% at long range, with parameters fitted to molecules."], "in_general": "CAM-B3LYP (Yanai et al., 2004) and LC-ωPBE (Vydrov and Scuseria, 2006) lack a crystal's screening. Spin–orbit coupling and zero-point motion are left out. Allowing for those, in our tests CAM-B3LYP's gaps were 1 to 3 eV too wide in semiconductors and main-group oxides, and LC-ωPBE's 4 to 5, reaching 5 and 7 with partly filled d shells. CAM-B3LYP was within about 1 eV in alkali halides and alkaline-earth fluorides. The DFT code gives the levels and the moments. Our own scripts find the band edges, taking levels between the k-mesh's points from a like hybrid of shorter range."}, "notes": ["The DFT code calculated the crystal as relaxed in r²SCAN+rVV10, with no atom moved and in its magnetic order, in CAM-B3LYP, which has 19% exact exchange at short range and 65% at long range, with parameters fitted to molecules."], "values": {"band_gap_by_CAM-B3LYP_in_eV": 8.87}, "structure": {"cell": {"a": 6.245, "b": 3.71, "c": 7.663, "beta": 97}, "sites": [["Gd", "2a", 0.2362, 0, 0.4059], ["N", "2a", 0.28, 0.3772, 0.0686], ["H", "2a", 0.0999, 0.9968, 0.7613], ["H", "2a", 0.3337, 0.4795, 0.6909], ["O", "2a", 0.0229, 0.0049, 0.6437], ["O", "2a", 0.1546, 0.115, 0.0773], ["O", "2a", 0.3138, 0.5116, 0.9296], ["O", "2a", 0.3742, 0.4974, 0.2146], ["O", "2a", 0.3766, 0.4942, 0.574]], "relaxed_in": "r²SCAN+rVV10", "starting_structure": "a measured one from the Crystallography Open Database"}, "notes_on_the_results": {"notes": ["Band gap (CAM-B3LYP): 8.87 eV, indirect. The least direct gap is 8.90 eV. That is in the zone of the magnetic cell, which is twice as large as the crystal's primitive cell and folds its bands. The nitrate ion also absorbs light near 4.1 eV, by an excitation within the ion, which a band gap leaves out (in water at 303 nm: Holliman et al., 2017, Sci. Rep. 7, 11105). r²SCAN+rVV10's own gap is 4.11 eV, and direct.", "Moments in CAM-B3LYP: Gd 6.89 (6.89 before) μB, with a net moment of 0.00 μB per formula unit."]}, "run_times": {"this_calculation": ["CAM-B3LYP single point (36 atoms, 16 k-points, spin-polarised): 6.7 min on 16 vCPUs (Intel Xeon).", "The DFT code, double-range-separated hybrid single point with band energies (36 atoms, 16 k-points, bands at 9 k-points, spin-polarised): 7.5 min on 16 vCPUs (AMD EPYC).", "Together these used 3.8 vCPU-hours."]}}